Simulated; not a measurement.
{"what": "The least recoil energy that knocks MoO₃ off a surface, as in sputtering and in the ion step of plasma atomic layer etching", "surface": "a monolayer of MoS₂, then modified (S replaced by 2 O: 8 in the cell, or 5.7 per nm²)", "kick": "It's given to the group MoO₃, led by its Mo, with ligands that it shared with its neighbours, along the outward normal. All its atoms get the same velocity, whereas a real collision usually hits one. Of a recoil of the Mo alone, only 67% would be the motion of the group as a whole, so its threshold could be quite different.", "series": "Other records change the material, its ending, the modifier, its coverage, the kicked atoms or the angle.", "method": "Born–Oppenheimer molecular dynamics in plane-wave PAW DFT, with r²SCAN in VASP, a cutoff of 400 eV and no dipole correction. It has Γ alone, Gaussian smearing of 0.08 eV, whose free energy it follows, and the PAW files Mo, O and S.", "search": "The kicked atoms are given one common velocity, and the rest start still, at 0 K. Velocity Verlet moves them on VASP's forces, with no thermostat and a time step that keeps each move under about 0.1 Å. As bonds stretch, the electrons are solved again from spin-polarised starts, and a lower state is taken. A trial near the threshold then goes back to about where that state became the lower. The energy that it still gains is added to the outward motion of the kicked atoms and their ligands. A trial ends once the leading atom has turned back, or has come clear, with whatever it carries, by 2.5 Å more than the covalent radii's sum and at least 4 Å, or by 0.8 Å less once it's over the whole slab and pulled by under 0.2 eV/Å. One that does neither in 1.6 ps or 700 steps, or that nears the slab's next image, counts as not leaving. One that is clear counts as leaving if it has energy to spare. That is its kinetic energy along the normal, less the binding that remains and the numerical drift of the total energy, of which a hot molecule, or one with atoms that weren't kicked, is charged only its rise's share. The binding comes from the slab and the fragment calculated apart, each neutral and as it stands. Kicks are tried until one that takes it off and one that doesn't lie within 6%. That assumes that a stronger kick never does less, which can fail where the atom runs into others or can take them with it. Where that seemed likely, a weaker kick was tried too.", "limits": "This is one site and one direction, and counts only the first flight. What leaves is taken to be neutral, and the electrons stay in their lowest state that was found. Their total spin is free to change, which a real flight may be too quick for, and would then cost more. There are no vibrations, which would spread the threshold, and no spin–orbit coupling, which would lower it for a heavy open-shell atom. It isn't the ion energy at which sputtering begins, since an ion passes on only part of its energy, and that has to be turned outwards.", "check_against_measurements": "Three thresholds in r²SCAN were checked against electron-beam damage. A threshold's largest part is the energy to free an atom, which was checked by 24 elements' cohesive energies, without zero-point or spin–orbit terms. In r²SCAN those are a mean of 0.36 eV (6%) off, and the differences between elements 0.51 eV (25%), of which 94% have the right sign. The three thresholds meet the marks that were set beforehand, and those differences miss theirs, of 20%. Neither check has a surface of this sort, so it's unchecked.", "slab": "Mo₁₆O₁₆S₂₄, over 140 Å². The sheet has the bulk crystal's lattice, and hangs free. The modified layer is the lowest, in r²SCAN+rVV10 in our DFT code, of those that learned potentials proposed after 33,005 trial structures. A plasma leaves a layer that is less ordered, and often thicker. Its lattice is r²SCAN+rVV10's, from our DFT code. Its free atoms were relaxed in r²SCAN in VASP, to a largest force of 0.03 eV/Å.", "threshold_in_r²SCAN": {"eV": 18.7, "between_eV": [18.24, 19.24], "found": "as the middle of those two kicks, to within 2.7%", "the_Mo_leaves_just_above_it_as": "Mo"}, "the_kicked_atoms": {"about": "In r²SCAN, before the kick. Bonds are judged by distance, up to 1.25 times the covalent radii's sum, but none is counted between a compound's cations, and only one for an H on a non-metal. Bader's charges scatter by about 0.1 e between like atoms.", "kicked_mass_Da": 143.9, "depth_of_the_Mo_under_the_highest_atom_Å": 3.67, "bonds_to_the_rest_Å": {"Mo–S": [2.4, 2.4, 2.4], "O–Mo": [2.02, 2.04, 2.06, 2.06, 2.07, 2.08]}, "bonds_within_the_group_Å": {"Mo–O": [2.11, 2.12, 2.12]}, "in_the_way": "Going straight, a kicked Mo would pass 2.44 Å from O 53. They're 4.17 Å apart at rest, and their covalent radii sum to 2.20.", "Bader_charges_e": {"the_kicked_Mo": 1.47, "the_whole_group": -1.25, "mean_of_the_atoms_that_hold_it": {"Mo": 1.36, "S": -0.53}}, "the_slab's_gap_on_these_k_points_eV": 1.0}, "frozen_removal_energy": {"about": "The energy to take the kicked atoms far away with every atom frozen, theirs and the slab's, as single points on the r²SCAN structure. The slab and the free atoms are each neutral, and each the lowest that a few starting spins led to. The other methods start from r²SCAN's electronic states, and only rVV10 has long-range dispersion. Nothing relaxes, so it's more than a desorption energy.", "eV": {"r²SCAN": 18.43, "r²SCAN+rVV10": 19.08, "PBEsol": 18.81, "RPBE": 15.31, "HSE06": 17.98}, "the_methods": "agree that it costs energy", "spread_eV": 3.78, "spread_%_of_r²SCAN's": 20.5, "moments_in_r²SCAN_μB": {"free MoO₃": 0, "the slab that is left": 0.0}}, "trials_in_r²SCAN": [{"kick_eV": 15.32, "outcome": "the Mo turned back", "kicked_atoms_that_the_Mo_left_behind": ["O", "O", "O"], "after_fs": 632, "steps_calculated": 229, "highest_rise_of_the_group's_centre_Å": 6.98, "gained_by_changes_of_spin_state_eV": 0.06, "drift_of_the_total_energy_%_of_the_kick": 1.2}, {"kick_eV": 18.24, "outcome": "the Mo turned back", "kicked_atoms_that_the_Mo_left_behind": ["O", "O", "O"], "after_fs": 318, "steps_calculated": 127, "highest_rise_of_the_group's_centre_Å": 7.5, "gained_by_changes_of_spin_state_eV": 0.05, "drift_of_the_total_energy_%_of_the_kick": 0.7}, {"kick_eV": 19.24, "outcome": "Mo leaves", "kicked_atoms_that_the_Mo_left_behind": ["O", "O", "O"], "after_fs": 323, "steps_calculated": 129, "highest_rise_of_the_group's_centre_Å": 8.77, "kinetic_energy_along_the_normal_eV": 0.67, "binding_that_remains_eV": 0.49, "spare_eV": 0.07, "gained_by_changes_of_spin_state_eV": 0.06, "drift_of_the_total_energy_%_of_the_kick": 0.6}, {"kick_eV": 24.16, "outcome": "Mo leaves", "kicked_atoms_that_the_Mo_left_behind": ["O", "O", "O"], "after_fs": 199, "steps_calculated": 98, "highest_rise_of_the_group's_centre_Å": 7.99, "kinetic_energy_along_the_normal_eV": 4.57, "binding_that_remains_eV": 0.56, "spare_eV": 4.05, "gained_by_changes_of_spin_state_eV": 0.03, "drift_of_the_total_energy_%_of_the_kick": -0.2}, {"kick_eV": 26.11, "outcome": "Mo leaves", "kicked_atoms_that_the_Mo_left_behind": ["O", "O", "O"], "after_fs": 191, "steps_calculated": 103, "highest_rise_of_the_group's_centre_Å": 7.62, "kinetic_energy_along_the_normal_eV": 3.91, "binding_that_remains_eV": 0.55, "spare_eV": 3.35, "gained_by_changes_of_spin_state_eV": 0.03, "drift_of_the_total_energy_%_of_the_kick": 0.1}], "the_slowest_flight_that_left": {"about": "In r²SCAN, after the kick of 19.24 eV. The rise, the kinetic energy and the pull are along the normal, for the centre of mass of the kicked atoms with any ligands that hung on them, less any that have broken away. Their moment is that within the PAW spheres, which hold only part of it.", "columns": ["fs", "rise_Å", "kinetic_energy_eV", "the_cell's_potential_energy_eV", "pull_back_eV_per_Å", "moment_μB"], "rows": [[12.03, 0.58, 13.75, 4.85, 14.53, 0.0], [23.45, 1.0, 8.01, 7.57, 10.51, 0.0], [41.58, 1.53, 5.12, 6.51, 3.58, 0.9], [62.32, 2.02, 3.6, 9.02, 0.67, 3.41], [83.79, 2.52, 5.01, 10.21, -4.12, 3.98], [101.79, 3.01, 5.55, 10.6, 3.08, 4.22], [117.88, 3.76, 3.63, 10.57, 4.49, 4.26], [120.62, 4.28, 4.19, 10.54, 3.18, 4.26], [126.17, 5.06, 4.9, 10.77, 1.19, 4.26], [128.98, 5.15, 4.79, 11.04, 1.25, 4.27], [143.42, 5.59, 4.18, 12.37, 1.55, 4.29], [158.41, 6.0, 3.52, 12.37, 1.59, 4.32], [179.41, 6.53, 2.7, 12.71, 1.51, 4.35], [203.4, 7.04, 1.98, 12.7, 1.36, 4.38], [230.4, 7.53, 1.36, 12.93, 1.11, 4.42], [263.3, 8.03, 0.93, 14.47, 0.62, 4.46], [302.3, 8.52, 0.72, 14.09, 0.25, 4.5]], "hardest_pull_eV_per_Å": 14.62, "at_a_rise_of_Å": 0.65, "as_Mo_comes_clear": {"angle_from_the_normal_deg": 50, "kinetic_energy_of_its_sideways_motion_eV": 0.94, "kinetic_energy_of_the_slab_eV": 4.14, "largest_move_of_an_atom_of_the_slab_Å": 1.86}}, "tests_of_the_method": {"The frozen removal energy in r²SCAN on a shifted 2×2 mesh": {"eV": 18.38, "difference_eV": -0.05, "difference_%": -0.3}}, "structure": {"about": "In Å, with atoms counted from 0.", "cell": [[12.693, 0.0, 0.0], [-6.346, 10.992, 0.0], [0.0, 0.0, 19.1]], "symbols": ["S", "S", "S", "S", "S", "S", "S", "S", "S", "S", "S", "S", "S", "S", "S", "S", "Mo", "Mo", "Mo", "Mo", "Mo", "Mo", "Mo", "Mo", "S", "S", "S", "O", "O", "O", "O", "Mo", "Mo", "Mo", "Mo", "Mo", "Mo", "Mo", "Mo", "S", "S", "O", "S", "O", "O", "O", "S", "O", "S", "O", "O", "O", "O", "O", "O", "O"], "positions": [[1.559, 0.967, 1.941], [0.019, 3.637, 1.986], [-1.565, 6.365, 1.919], [-3.201, 9.148, 1.993], [4.755, 0.929, 1.816], [3.13, 3.718, 2.057], [1.683, 6.475, 2.303], [0.012, 9.076, 2.02], [7.958, 0.904, 1.862], [6.311, 3.68, 1.974], [4.72, 6.454, 1.998], [3.2, 9.103, 1.994], [11.192, 0.993, 2.238], [9.535, 3.615, 1.883], [7.922, 6.42, 1.99], [6.308, 9.202, 2.069], [0.17, 1.902, 3.729], [-1.63, 4.543, 3.478], [-3.137, 7.272, 3.523], [-4.744, 10.145, 3.556], [3.228, 1.784, 3.466], [1.469, 4.545, 3.66], [-0.132, 7.244, 3.643], [-1.577, 10.139, 3.479], [1.629, 6.449, 6.439], [-3.128, 9.189, 5.085], [3.178, 3.585, 5.12], [-0.079, 3.708, 4.652], [-0.286, 1.467, 5.713], [1.792, 0.926, 4.616], [0.857, 6.026, 5.071], [3.334, 7.407, 3.777], [1.606, 10.104, 3.494], [-0.019, 12.76, 3.428], [-1.573, 15.613, 3.576], [6.344, 7.304, 3.562], [4.651, 10.074, 3.631], [3.037, 12.841, 3.548], [1.639, 15.519, 3.497], [4.746, 12.08, 6.355], [6.328, 9.184, 5.139], [1.483, 11.924, 4.566], [7.981, 6.342, 5.098], [3.161, 14.638, 4.59], [3.142, 9.256, 4.659], [2.823, 7.087, 5.778], [-0.005, 9.237, 5.089], [4.894, 10.916, 7.152], [0.047, 14.557, 5.073], [0.805, 7.392, 7.106], [1.967, 5.245, 7.109], [4.784, 0.913, 4.545], [4.907, 6.399, 4.675], [4.022, 13.191, 6.853], [4.0, 11.625, 4.987], [-1.691, 6.318, 4.63]], "held_atoms": [], "kicked_atoms": [17, 27, 43, 55], "direction_of_the_kick": [0, 0, 1], "moves_of_over_0.2_Å_by_the_end_of_the_trial_at_19.24_eV": {"S 0": [-0.08, 0.2, 0.7], "S 1": [0.06, 0.12, 0.74], "S 2": [0.08, 0.54, 0.06], "S 3": [0.03, 0.24, 0.57], "S 4": [0.01, 0.14, 0.59], "S 5": [0.04, -0.04, 0.55], "S 6": [0.01, 0.07, 0.51], "S 7": [0.12, 0.25, 0.53], "S 8": [0.14, 0.16, 0.81], "S 9": [0.0, -0.04, 0.51], "S 10": [-0.07, 0.14, 0.57], "S 11": [0.2, 0.05, 0.89], "S 12": [-0.17, 0.27, 1.16], "S 13": [-0.1, -0.06, 0.62], "S 14": [0.02, 0.16, 0.44], "S 15": [-0.11, 0.16, 0.69], "Mo 16": [0.11, 0.11, 0.85], "Mo 17": [0.0, -2.62, 8.77], "Mo 18": [0.06, 0.16, 0.34], "Mo 19": [0.0, 0.12, 0.61], "Mo 20": [0.04, 0.07, 0.66], "Mo 21": [0.07, 0.02, 0.6], "Mo 22": [-0.08, 0.15, 0.26], "Mo 23": [0.07, 0.14, 0.59], "S 24": [-0.33, -0.12, 0.43], "S 25": [0.1, 0.11, 0.54], "S 26": [0.11, 0.14, 0.58], "O 27": [0.29, -0.13, 0.92], "O 28": [-0.58, -0.54, 0.26], "O 29": [0.0, 0.08, 0.72], "O 30": [-0.1, 0.09, 0.26], "Mo 31": [-0.06, -0.05, 0.75], "Mo 32": [0.07, 0.06, 0.69], "Mo 33": [-0.03, 0.06, 0.65], "Mo 34": [0.06, 0.09, 0.49], "Mo 35": [0.05, 0.02, 0.54], "Mo 36": [0.1, 0.05, 0.94], "Mo 37": [-0.25, 0.24, 1.04], "Mo 38": [0.02, 0.11, 0.43], "S 39": [-0.15, 0.44, 0.78], "S 40": [0.19, -0.08, 0.64], "O 41": [-0.17, -0.04, 0.75], "S 42": [0.11, 0.07, 0.45], "O 43": [0.0, 0.19, 0.71], "O 44": [0.0, 0.01, 0.83], "O 45": [-0.27, -0.05, 0.69], "S 46": [0.02, -0.05, 0.5], "O 47": [-0.45, 0.62, 1.0], "S 48": [0.05, 0.15, 0.51], "O 49": [-0.43, -0.19, 0.38], "O 50": [-0.5, -0.2, 0.36], "O 51": [0.02, 0.06, 0.68], "O 52": [0.02, -0.01, 0.59], "O 53": [0.94, 0.66, 0.66], "O 54": [-0.77, 0.89, 1.45], "O 55": [0.01, 0.19, 0.08]}}, "run_times": ["r²SCAN relaxation in VASP (56 atoms): 1,027 s on 16 vCPUs (AMD EPYC).", "single point in VASP (r²SCAN), 7 runs (52 to 56 atoms): 101 to 1,112 s each on 16 vCPUs (AMD EPYC, Intel Xeon).", "single points of a free atom or molecule in VASP, in several spin states (r²SCAN), 2 runs (1 to 4 atoms): 260 to 693 s each on 16 vCPUs (AMD EPYC).", "a leg of a r²SCAN trajectory in VASP, 28 runs (56 atoms): 532 to 6,431 s each on 16 vCPUs (AMD EPYC, Intel Xeon).", "single points in VASP (r²SCAN, r²SCAN+rVV10, PBEsol, RPBE), 2 runs (52 to 56 atoms): 144 to 723 s each on 16 vCPUs (AMD EPYC).", "single points of a free atom or molecule in VASP, in several spin states (r²SCAN, r²SCAN+rVV10, PBEsol, RPBE) (4 atoms): 751 s on 16 vCPUs (Intel Xeon).", "r²SCAN single point in VASP, with Bader's charges by critic2 (56 atoms): 128 s on 16 vCPUs (AMD EPYC).", "single points in VASP (r²SCAN, HSE06), 2 runs (52 to 56 atoms): 515 to 1,850 s each on 16 vCPUs (AMD EPYC, Intel Xeon).", "single points of a free atom or molecule in VASP, in several spin states (r²SCAN, HSE06) (4 atoms): 730 s on 16 vCPUs (AMD EPYC)."]}